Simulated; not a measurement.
{"formula": "MnN2F4", "space_group": "C2/m", "property": "phonon spectrum", "method": {"name": "harmonic phonons by finite displacements in r²SCAN+U+rVV10", "program": "Our DFT code for the forces and phonopy 4.13 for the interpolation, with our own scripts for the force constants and sums", "known_error": "In our tests of r²SCAN, 11 of 136 crystals with a measured structure had an imaginary mode, and in 7 crystals whose lowest mode was at 20i to 73i cm⁻¹, VASP's lay within 9 cm⁻¹ of it."}, "notes": ["The force constants are from frozen waves at 14 distinct wavevectors, on a superlattice that is at least 11 Å across.", "The LO–TO splitting is from Born charges and ε∞ found by perturbation theory in our DFT code with PBEsol+U, on the crystal as relaxed in PBEsol+U, with a U of 3.9 eV on Mn, so the longitudinal modes and the highest frequency are less sure than the rest.", "The zone's boundary is listed only where a wave doubles the cell.", "The dispersion's lines are in the reciprocal axes of the conventional cell, and run from Γ up to the wave that doubles the primitive cell. A point with * is interpolated, which is least sure for the lowest branches, and can make a real mode imaginary. At ζ = 0 the longitudinal modes have their shift for that direction.", "A negative frequency is an imaginary one.", "Wavevectors q are in the reciprocal axes of the conventional cell.", "The remaining notes are on the crystal's structure and ground state.", "In our tests on five chlorides and bromides, the gap in r²SCAN with a U was up to 1.5 eV too narrow. We have tested no fluoride, whose gap may be several eV too narrow.", "r²SCAN+U+rVV10 can choose the wrong magnetic order, or give one to a crystal that really has none."], "caution": "Some of these results are doubtful; see the notes after them.", "structure": {"cell": {"a": 9.751, "b": 2.924, "c": 8.323, "beta": 124.22}, "sites": [["Mn", "2a", 0, 0, 0], ["N", "4i", 0.4348, 0, 0.4749], ["F", "4i", 0.0894, 0, 0.8691], ["F", "4i", 0.3666, 0, 0.8513]], "relaxed_in": "r²SCAN+U+rVV10 (U = 1.7 eV on Mn)", "starting_structure": "a calculated one from the Alexandria database"}, "values": {"has_imaginary_modes": true, "most_imaginary_frequency_cm-1": -36, "most_imaginary_at": "q = (1/2, 1/2, 1/2)", "highest_frequency_cm-1": 2420, "optical_frequencies_at_gamma_cm-1": [52, 71, 72, 92, 108, 137, 202, 233, 242, 306, 352, 370, 422, 524, 580, 654, 777, 2420], "frequencies_at_zone_boundary_cm-1": {"q = (1/2, 1/2, 1/2)": [-36, 52, 68, 113, 126, 180, 181, 191, 233, 247, 265, 281, 336, 371, 414, 417, 481, 591, 648, 759, 2417], "q = (1/2, 1/2, 0)": [-35, 43, 71, 114, 127, 181, 182, 190, 233, 247, 265, 281, 336, 371, 414, 417, 481, 592, 648, 759, 2417], "q = (1, 0, 0)": [15, 31, 61, 62, 65, 75, 88, 104, 135, 197, 246, 246, 296, 345, 371, 422, 527, 583, 657, 811, 2420], "q = (0, 0, 1/2)": [22, 28, 43, 44, 64, 68, 89, 106, 138, 202, 237, 242, 306, 352, 370, 422, 524, 589, 654, 795, 2420], "q = (1, 0, 1/2)": [29, 39, 52, 57, 65, 74, 89, 104, 136, 197, 245, 245, 296, 345, 371, 422, 526, 582, 656, 821, 2420]}, "dispersion_cm-1": {"(ζ, 0, 0)": {"ζ = 0": [0, 0, 0, 52, 71, 72, 92, 109, 137, 202, 237, 242, 306, 352, 370, 422, 524, 595, 654, 783, 2420], "ζ = 1/4*": [12, 14, 29, 52, 69, 71, 91, 107, 138, 201, 239, 243, 305, 351, 370, 422, 524, 594, 654, 789, 2420], "ζ = 1/2": [21, 24, 49, 56, 66, 69, 91, 105, 138, 199, 242, 244, 301, 349, 371, 422, 525, 591, 655, 802, 2420], "ζ = 3/4*": [19, 30, 57, 63, 65, 70, 90, 103, 136, 198, 245, 245, 298, 346, 371, 422, 526, 586, 656, 809, 2420], "ζ = 1": [15, 31, 61, 62, 65, 75, 88, 104, 135, 197, 246, 246, 296, 345, 371, 422, 527, 583, 657, 811, 2420]}, "(0, ζ, 0)": {"ζ = 0": [0, 0, 0, 52, 71, 72, 92, 108, 137, 202, 233, 263, 306, 352, 422, 524, 579, 580, 654, 777, 2420], "ζ = 1/4*": [12, 54, 63, 71, 89, 135, 167, 179, 187, 207, 239, 297, 319, 343, 403, 509, 514, 588, 652, 765, 2419], "ζ = 1/2": [-36, 51, 66, 113, 127, 181, 181, 191, 234, 247, 264, 280, 336, 371, 414, 417, 480, 592, 648, 759, 2417], "ζ = 3/4*": [-7, 67, 69, 87, 92, 131, 167, 180, 187, 202, 246, 289, 320, 337, 404, 500, 510, 555, 655, 787, 2418], "ζ = 1": [15, 31, 61, 62, 65, 75, 88, 104, 135, 197, 246, 246, 296, 345, 371, 422, 527, 583, 657, 811, 2420]}, "(0, 0, ζ)": {"ζ = 0": [0, 0, 0, 52, 71, 72, 92, 108, 137, 202, 241, 242, 306, 352, 370, 422, 524, 587, 654, 796, 2420], "ζ = 1/8*": [9, 10, 13, 51, 70, 73, 90, 108, 137, 202, 241, 242, 306, 352, 370, 422, 524, 588, 654, 796, 2420], "ζ = 1/4*": [16, 19, 26, 48, 68, 73, 89, 107, 138, 202, 239, 242, 306, 352, 370, 422, 524, 588, 654, 796, 2420], "ζ = 3/8*": [21, 25, 37, 45, 65, 70, 88, 106, 138, 202, 238, 242, 306, 352, 370, 422, 524, 589, 654, 795, 2420], "ζ = 1/2": [22, 28, 43, 44, 64, 68, 89, 106, 138, 202, 237, 242, 306, 352, 370, 422, 524, 589, 654, 795, 2420]}}, "density_of_states": {"bin_width_cm-1": 200, "percent_of_modes": [39, 28, 17, 9, 1, 0, 0, 0, 0, 0, 0, 0, 5], "percent_imaginary": 2.1}, "mean_frequency_cm-1": null, "zero_point_energy_meV_per_atom": null, "vibrational_entropy_J_per_K_mol_atoms": null, "isochoric_heat_capacity_J_per_K_mol_atoms": null}, "ground_state": {"method": "r²SCAN+U+rVV10", "program": "our DFT code", "energy_above_hull_meV_per_atom": 75, "magnetic_order": "ferromagnetic", "kind_of_order_is_decided_in_this_method": false}, "notes_on_the_results": {"notes": ["There are imaginary modes at 4 of the 14 wavevectors that were calculated. The lowest calculated mode is 36i cm⁻¹ at q = (1/2, 1/2, 1/2). It has 99% of its kinetic energy on N, and moves the atoms mostly along a. N moves furthest. So the crystal would distort at 0 K, unless zero-point motion prevents it. Heat can make such a structure stable, which harmonic phonons can't show.", "The optical frequencies at Γ are without the shift of the longitudinal modes, which takes none above the highest.", "The sums over the modes don't count as values, since they need every mode to be real. With every imaginary mode, which is 2.1% of all, taken as a real one of the same size, the sums over the zone give a mean frequency of 389 cm⁻¹, a zero-point energy of 72.3 meV per atom, and at 298 K an entropy of 26.8 and a heat capacity of 19.5 J/(K·mol of atoms). The lowest gap in the spectrum runs from 596 to 648 cm⁻¹.", "The forces are those of its calculated ferromagnetic order at 0 K.", "The remaining notes are on the crystal's structure and ground state.", "The crystal's relaxation began in space group P-1 with 7 atoms in the primitive cell, and ended within 0.03 Å of the higher symmetry of space group C2/m.", "The magnetic order is undecided, since the lowest states are too close to rank with confidence."]}, "run_times": {"this_property": ["Our DFT code, r²SCAN+U+rVV10 single point (7 atoms, 288 k-points, spin-polarised): 20 s on 4 vCPUs (AMD EPYC).", "Our DFT code, r²SCAN+U+rVV10 single point, 134 runs (spin-polarised): from 7 s (7 atoms, 288 k-points) to 57 s (28 atoms, 72 k-points) on 16 vCPUs (AMD EPYC), summing to 59 min.", "Our DFT code, PBEsol+U single point (7 atoms, 112 k-points, spin-polarised): 9 s on 4 vCPUs (AMD EPYC).", "Our DFT code, PBEsol+U single point (7 atoms, 384 k-points, spin-polarised): 9 s on 16 vCPUs (AMD EPYC).", "Our DFT code, PBEsol+U relaxation, 3 runs (7 atoms, spin-polarised): from 8 s (308 k-points, 2 steps) to 11 s (112 k-points, 14 steps) on 16 vCPUs (AMD EPYC), summing to 28 s.", "Our DFT code, PBEsol+U single point with band energies, 2 runs (7 atoms, 308 k-points, spin-polarised): 12 s (bands at 106 k-points) and 15 s (bands at 486 k-points) on 16 vCPUs (AMD EPYC).", "Our DFT code, PBEsol+U DFPT permittivity and Born charges with their ground state (7 atoms, 198 k-points, further k-points of its own for the field's response, spin-polarised): 28 s on 16 vCPUs (AMD EPYC).", "phonopy, phonon spectrum and thermal properties from given force constants (7 atoms): 3 s on 4 vCPUs (AMD EPYC).", "phonopy, phonon density of states from given force constants (7 atoms): 2 s on 4 vCPUs (AMD EPYC).", "phonopy, phonon dispersion from given force constants (7 atoms): 2 s on 4 vCPUs (AMD EPYC).", "Together these used 16 vCPU-hours."]}}